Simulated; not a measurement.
{"step": "ZrCp2Cl2* + AlI3* → ZrCp2Cl* + AlClI3*", "abbreviations": {"Cp": "cyclopentadienyl, C5H5"}, "face": "D0₂₃-ZrAl₃(110)", "about": "Part of a network of reactions for the thermal atomic layer deposition of ZrAl3 on itself. The slab was cut from the crystal at rev-vdW-DF2's lattice (a = 4.007, c = 17.296 Å), and is 8.6 Å thick, with its lowest 57% of atoms held and Al outermost. In rev-vdW-DF2 it had the lowest surface energy of 26 endings of 5 low-index faces that aren't polar, each in its smallest cell, at chemical potentials midway between those of the film's equilibria with its two neighbouring solids. In rev-vdW-DF2's tests of this slab with Cl, CO and an adatom, a finer k-mesh than the energies' moved an energy of adsorption by up to 0.03 eV (1.9%), a wider cell (where the site was the same) by 0.01 eV (0.7%), and more held layers by 0.05 eV (3.6%), where the percentages are of those energies' mean size. The film is taken to be this form of the crystal, though it may grow in another, or be amorphous.", "method": "Plane-wave PAW DFT in our DFT code. rev-vdW-DF2 made the structures and vibrations, from starts that learned potentials proposed, and r²SCAN+rVV10, optB88-vdW and RPBE are single points on those structures. optB88-vdW is close kin to rev-vdW-DF2, so their agreement shows little, and RPBE has no dispersion, so it binds large fragments too weakly. A star marks what is adsorbed. Each fragment is alone in its cell on a clean face, where a film that grows is crowded and rough. Energies are electronic, with no zero-point energy unless they say so. The slab is Al110Zr30, with its lowest 80 atoms held, in a cell of 2.45 nm² by 30 Å, with a dipole correction. Its k-mesh is 2×2 shifted for structures and 2×2 shifted for energies, which are extrapolated from a Gaussian smearing of 0.2 eV. Each energy had a search for lower electronic states. rev-vdW-DF2's also tested for a magnet, and the other methods have spin only where it found one. Wavenumbers are with the slab held still, so by the reduced mass the stretch of a bond to one of its atoms is too low, by up to about half where that atom is much the lighter. Reactants and products are each at their lowest found, and apart, from runs that aren't among those timed here. For a metal complex that any cycle doses, a whole silane, H2, O2, O3 and N2O, that is only among the forms in which it lands from the gas. Atoms count as bonded within 1.22 times the sum of their covalent radii plus 0.1 Å, and hollows of different stacking aren't told apart.", "search": "The learned potential PET-MAD began 36 scans and 80 guesses with the bonds half made, and refined the lowest. Another learned potential climbed from 32 copies of the lowest tops. DFT tried 2 of the lowest paths, and a lower one may exist. Moves between sites and conformers are taken to be faster than the step. One calculator jumped between all these structures, which is the likely cause of any warning on its trajectory's energy.", "known_errors": ["Against 15 barriers of small molecules on Ru, Rh, Ir and NiAl, derived from measurements (three are those of functionals that match molecular beams, one of them RPBE), the mean absolute error was 0.41 eV (46% of the mean size) in rev-vdW-DF2, 0.50 (55%) in r²SCAN+rVV10, 0.35 (39%) in optB88-vdW and 0.16 (18%) in RPBE. On average rev-vdW-DF2 put the 7 from the gas 0.56 eV (77%) too low, the 5 splittings on the surface 0.29 eV (31%) too low and the 3 recombinations 0.28 eV (22%) too high. In rev-vdW-DF2, 29 differences between them of over 0.2 eV (0.87 on average) were 58% off, and 86% had the right sign. So rev-vdW-DF2 missed our pass mark (0.2 eV and 25%, with differences under 50% off and 85% right in sign). RPBE met it. Trends between faces are barely tested. No measured case had a halogen, a precursor or a large ligand, or was on Mo or a silicide.", "In all 26 whole reactions that were checked against tabulated enthalpies (of metal halides, carbonyls and RuO₄), all four methods put the way from the gaseous precursor to the film too far uphill, by a mean 1.6 to 1.9 eV a molecule (47% to 57% of the mean size). Their spread doesn't show this error, and how it's shared among the steps is unknown.", "A random 162 steps were searched again on PET-MAD alone, about three times as hard and from another seed. In rev-vdW-DF2 its top was over 0.1 eV lower (about 14% of a typical barrier) in 24, and that much higher in 11. Only 10 of the lower ones were converged saddles that lead to the products, and those were at most 0.5 eV lower.", "As a test of the program alone, VASP made r²SCAN+rVV10 single points on the same structures for 1099 steps of smaller fragments without spin. Its barriers differed from our DFT code's by a mean 0.004 eV (0.6% of their mean size), and by at most 0.03."], "outcome": "On the lowest proposed path DFT couldn't converge this step's saddle, so the barrier is only an estimate, which may be too high or too low. The top is no stationary point: DFT relaxed it with its reacting coordinates held where PET-MAD's path was highest, and with springs on any other bond within the adsorbate that was about to part. Its distances from the slab were held too, as a first relaxation slid away from that point or was otherwise unsound. ", "reaction_energy_eV": {"rev-vdW-DF2": 0.58, "r²SCAN+rVV10": 0.62, "optB88-vdW": 0.47, "RPBE": 0.63, "range": "0.16 eV, 28% of their mean size (0.15 eV without RPBE)", "signs": "agree"}, "in_rev-vdW-DF2": {"apart": {"ZrCp2Cl2*": "Cl to 1 Al (×2)", "AlI3*": "Al to 4 Al and 1 Zr; I to 1 Al (×3)", "AlClI3*": "I to 1 Al (×3)", "ZrCp2Cl*": "Zr to 1 Al; Cl to 1 Al"}, "at_the_top": {"bonds_to_the_slab_Å": {"Cl22–Al(s)": [2.46], "Cl23–Al(s)": [2.3, 2.43], "Al24–Zr(s)": [2.78], "Al24–Al(s)": [2.89, 2.97, 3.03, 3.06], "I25–Al(s)": [2.83], "I26–Al(s)": [2.81], "I27–Al(s)": [2.93]}, "own_bonds_Å": {"Zr1–C2": 2.49, "Zr1–C4": 2.49, "C2–C4": 1.43, "Zr1–C6": 2.49, "C4–C6": 1.42, "Zr1–C8": 2.47, "C6–C8": 1.42, "Zr1–C10": 2.47, "C2–C10": 1.42, "C8–C10": 1.43, "Zr1–C12": 2.48, "Zr1–C14": 2.5, "C12–C14": 1.42, "Zr1–C16": 2.49, "C14–C16": 1.42, "Zr1–C18": 2.47, "C16–C18": 1.42, "Zr1–C20": 2.47, "C12–C20": 1.42, "C18–C20": 1.42, "Zr1–Cl22": 2.52, "Al24–I25": 2.77, "Al24–I26": 2.89, "Al24–I27": 2.7}, "bader_charge_e": -2.26, "bader_charges_e": {"Zr1": 1.71, "C2": -0.16, "C4": -0.16, "C6": -0.14, "C8": -0.16, "C10": -0.15, "C12": -0.15, "C14": -0.16, "C16": -0.15, "C18": -0.17, "C20": -0.15, "Cl22": -0.83, "Cl23": -0.91, "Al24": 0.88, "I25": -0.71, "I26": -0.69, "I27": -0.7}, "work_function_eV": {"clean": 4.21, "with_it": 3.81}, "d_band_centre_of_the_bonded_atoms_when_clean_eV": 1.24, "moment_of_the_cell_μB": 0.92, "largest_move_of_a_slab_atom_Å": 0.18, "wavenumbers_cm-1": "17 24 27 27 34 36 40 42 49 59 61 64 69 74 78 88 94 98 116 125 139 147 175 238 243 246 267 269 274 296 321 344 354 594 597 598 602 772 780 784 790 795 806 827 828 829 830 875 878 882 888 997 999 1003 1005 1045 1048 1051 1056 1115 1117 1243 1244 1348 1349 1358 1361 1414 1416 1421 1423 3106 3115 3123 3125 3130 3133 3136 3140 3147 3149", "structure_Å": "Zr1 0.00 0.00 3.70; C2 -2.16 -1.22 3.49; H3 -2.87 -0.92 2.72; C4 -1.13 -2.19 3.35; H5 -0.90 -2.74 2.43; C6 -0.44 -2.29 4.58; H7 0.41 -2.95 4.79; C8 -1.02 -1.37 5.49; H9 -0.72 -1.21 6.52; C10 -2.09 -0.71 4.81; H11 -2.74 0.05 5.24; C12 -0.62 2.29 4.41; H13 -1.67 2.59 4.43; C14 0.26 2.46 3.31; H15 0.01 2.88 2.34; C16 1.54 1.96 3.70; H17 2.42 1.93 3.07; C18 1.45 1.49 5.04; H19 2.26 1.07 5.63; C20 0.11 1.71 5.48; H21 -0.28 1.47 6.47; Cl22 1.78 -0.95 2.20; Cl23 -3.01 2.01 1.80; Al24 -4.27 5.39 1.31; I25 -6.12 4.08 2.91; I26 -5.08 7.93 2.43; I27 -1.92 5.64 2.63; Al(s) 0.72 -0.34 0.07; Al(s) -1.61 1.10 0.03; Al(s) -4.24 2.65 -0.04; Zr(s) -4.26 5.12 -1.46; Al(s) -6.62 4.04 0.12; Al(s) -4.31 7.82 -0.26; Al(s) -1.80 6.27 -0.22"}}, "notes": ["ZrCp2Cl2* is taken as it lands from the gas, with no full bond from its Zr to the slab. A form with one may be much lower, and may be the one in which it lands on another face.", "Whatever has over nine atoms other than H is in a wider cell than the rest. Each energy is taken against its own cell's clean slab.", "Past the top further bonds part, to give ZrCp2Cl* + AlClI2* + I*, so the path doesn't end at the equation's products, and any backward rate follows only from detailed balance.", "In rev-vdW-DF2, r²SCAN+rVV10 the top lies below the reactants or the products, so the barrier is only the rise to the higher of those."], "notes_on_the_results": {"doubts": ["The minimum just before the top, with the reactants side by side, lies 0.19 eV below them apart, so the barrier from there is that much higher."]}, "run_times": ["a search for a fragment's poses with the learned potential PET-MAD (163 atoms): 2,046 s on 16 vCPUs (AMD EPYC).", "a search for a step's saddles with the learned potential PET-MAD (167 atoms): 10,474 s on 16 vCPUs (Intel Xeon).", "a run of our DFT code that needed more memory (167 atoms): 3,827 s on 16 vCPUs (AMD EPYC).", "rev-vdW-DF2 search for a saddle and its ends in our DFT code, with the learned potential PET-MAD choosing the steps (167 atoms): 10,966 s on 32 vCPUs (AMD EPYC).", "rev-vdW-DF2 relaxation of a slab in our DFT code (140 atoms): 65 s on 16 vCPUs (AMD EPYC).", "rev-vdW-DF2 single point on a slab in our DFT code, with a search for lower electronic states, 3 runs (140 to 167 atoms): 97 to 773 s each on 16 vCPUs (Intel Xeon).", "r²SCAN+rVV10 single point on a slab in our DFT code, with a search for lower electronic states, 2 runs (140 to 167 atoms): 175 to 853 s each on 16 vCPUs (AMD EPYC).", "optB88-vdW single point on a slab in our DFT code, with a search for lower electronic states, 2 runs (140 to 167 atoms): 56 to 354 s each on 16 vCPUs (AMD EPYC).", "RPBE single point on a slab in our DFT code, with a search for lower electronic states, 2 runs (140 to 167 atoms): 41 to 240 s each on 16 vCPUs (AMD EPYC).", "searches for saddles and their ends with a learned potential, and not DFT (167 atoms): 23 s on one shared H100.", "rev-vdW-DF2 relaxation of a held top in our DFT code, with the learned potential PET-MAD choosing the steps (167 atoms): 519 s on 16 vCPUs (AMD EPYC).", "rev-vdW-DF2 force constants of an adsorbate by finite differences in our DFT code, 5 runs (167 atoms): 1,627 to 4,964 s each on 16 vCPUs (AMD EPYC, Intel Xeon)."]}